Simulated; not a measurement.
{"film": "amorphous In–Ga–Zn oxide (In:Ga:Zn = 1:1:4)", "defect": "an oxygen vacancy", "method": "Plane-wave PAW DFT in VASP 6.6.1, with the potentials In_d, Ga_d_GW, Zn, O and H, at 450 eV, in a periodic amorphous cell of about 72 metal atoms, made self-consistent at the one k-point (¼, ¼, ¼). Each run begins with a rough one in PBEsol, which in a charged cell gives a BRMIX warning, as it starts from neutral atoms. Every run is a single point at a structure that r²SCAN relaxed in our DFT code, in a cell that a learned potential had quenched. A defect's structure is a minimum from a search about one site. It needn't be the lowest there, nor its charge the stable one. The cell has one defect for about 100 O, and a uniform background cancels any charge. Its O are matched to the perfect film's by the least movement, which also names any vacant site, and a distance from the defect is from the nearest of that site and its H. r²SCAN and LAK are meta-GGAs, and HSE06 is a screened hybrid. A hyperfine coupling, as ESR or ENDOR sees it, is between the cell's one unpaired electron and a nucleus, with the atoms at rest, scalar relativity and no spin–orbit coupling. It has an isotropic (Fermi contact) part and a dipolar one, and its principal values include both. The core's polarisation is included for O, and left out for the metals. The nuclear g-factors are 5.586 for ¹H, −0.758 for ¹⁷O, 1.231 for ¹¹⁵In, 1.344 for ⁶⁹Ga and 0.350 for ⁶⁷Zn, from PySCF's table. An atom's spin is that within its own sphere, so the atoms' spins add up to less than one, and H's small sphere holds only about 37% of a neutral H atom's. The spread is the share of the atoms over which the spin lies, by the participation ratio of their spins' sizes. The pattern's standard deviation is that in field of all the ESR lines together, resolved splittings included, from the couplings of all the cell's In, Ga and H, taken as those isotopes, over all directions, at a g of 2 and in a much greater field. It isn't one line's width, and where one nucleus gives most of it, ESR may see separate lines. In, Ga and Zn count as bonded to O within 2.65, 2.35 and 2.5 Å, and to H within 2.45, 2.2 and 2.25, and H to O within 1.3.", "film's_making": "The film is modelled by 6 cubic, periodic and stoichiometric cells of 156 atoms, with no surface and no hydrogen of their own. A learned potential cooled each from a melt, at 10 K/ps from 1,900 to 700 K, at no pressure. 2 more of this film's cells were dropped for beginning to crystallise. r²SCAN relaxed the cells to zero pressure, though a cube keeps a shear stress of about 1 GPa, and aged them: it put a vacancy (neutral, and +2) or a proton at each O, or a hydride beside each metal atom, relaxed, undid that and relaxed again, and kept any form that was over 0.04 eV lower with no O–O or metal–metal bond. A wider search can still find lower ones. A sputtered or ALD film isn't made so, and its structure may differ.", "known_errors": "Such a form is almost never the stable one, and many sites have none. Of about 2,100, 99% lay over the mean of the two neighbouring charges in HSE06, and a neutral H atom by 1.7 to 3.2 eV. In eight small radicals in r²SCAN, each element's largest principal values were on average within 3% of those of PySCF with all electrons. In another, whose spin lies in a p orbital of O, r²SCAN's isotropic part there was 50% too large, and HSE06's 4%. At a Zn with spin in its d shell, the core's term that is left out can exceed the isotropic coupling. In six defects' cells in r²SCAN, four k-points moved the largest isotropic coupling by at most 3%, though in three the gap closed, so a larger cell, which wasn't tried, might not hold the electron so. LAK's and HSE06's values are at r²SCAN's structure, and would differ at their own. No second code has repeated a film.", "lab_check": "Against the largest principal values at ten nuclei, of interstitial Zn in ZnSe, H in CaF₂, muonium in MgO and the radicals ZnH, GaO and InO, HSE06's median miss was 5%, with eight within 30%, which passes our bars of 15% and three quarters. r²SCAN's was 5%, and LAK's 6%. But the only Ga and In among them, in GaO and InO, were 46 and 68% too small in HSE06, 30 and 44% in r²SCAN, and 10 and 12% in LAK. We found no measured coupling of a vacancy, or in a film.", "series": "Hyperfine couplings: oxygen vacancies in amorphous In–Ga–Zn oxide (In:Ga:Zn = 1:1:4)", "cell": {"name": "cell 5, site 98", "atoms_with_no_defect": "In12 Ga12 Zn48 O84", "side_Å": 12.55, "film's_density_g/cm³": 5.7}, "charge": "+1", "metals_about_the_vacant_site_in_the_perfect_film": "InZn3", "atoms_within_4_Å_of_the_defect_or_described_below,_by_their_numbers_in_this_cell,_xyz_in_Å": "the vacant site: 0.00 0.00 0.00; Zn 30: -0.99 -0.87 -1.08; Zn 51: -0.81 0.65 1.35; Zn 46: 0.72 1.30 -1.17; In 7: 1.04 -2.03 0.80; O 105: -0.33 -1.14 2.19; O 75: -0.45 -2.64 -0.51; O 131: 2.12 1.74 -0.03; O 89: -2.59 0.15 -1.01; O 149: 0.52 1.72 2.49; O 94: -0.62 1.90 -2.38; O 125: 2.33 -1.90 -0.96; O 150: -0.23 -1.22 -2.97; O 141: 2.64 -0.98 1.61; O 82: 2.13 0.67 -2.47; Ga 21: 2.20 2.19 1.76; O 116: -2.26 1.47 2.41; Zn 29: 0.68 0.01 3.56; In 0: 1.95 -1.38 -2.95; Zn 57: -0.70 0.55 -3.81", "electrons": "one more than O²⁻, OH⁻, H⁻ and H₂ need", "spin's_spread": {"r²SCAN": 0.077, "LAK": 0.074, "HSE06": 0.067}, "atom_with_the_most_spin_in_its_sphere": {"r²SCAN": "Zn 51", "LAK": "Zn 51", "HSE06": "Zn 51"}, "nuclei,_which_are_any_H_and_the_atoms_with_the_most_spin_or_contact_density": [{"nucleus": "⁶⁷Zn of atom 51", "neighbours": "O at 1.97, 2.04 and 2.06 Å; nearest metal Zn at 2.74 Å", "from_the_defect_Å": 1.7, "in_the_perfect_film": "O at 1.87, 1.92, 2.06 and 2.11 Å; nearest metal Zn at 2.64 Å", "moved_from_there_Å": 0.24, "spin_in_s,_p_and_d": {"r²SCAN": "0.064 0.042 -0.001", "LAK": "0.066 0.046 -0.003", "HSE06": "0.067 0.044 0.000"}, "isotropic_coupling_MHz": {"r²SCAN": 293, "LAK": 287, "HSE06": 298}, "principal_values_MHz": {"r²SCAN": [285, 286, 307], "LAK": [278, 279, 303], "HSE06": [290, 291, 314]}}, {"nucleus": "¹⁷O of atom 89", "neighbours_(and_how_many_O_each_metal_has)": "Zn at 1.90 Å (3 O), Zn at 1.95 Å (4 O), In at 2.14 Å (6 O)", "from_the_defect_Å": 2.79, "in_the_perfect_film": "Zn at 1.93 Å (4 O), Zn at 1.95 Å (4 O), Zn at 2.14 Å (4 O), In at 2.18 Å (6 O)", "moved_from_there_Å": 0.61, "spin_in_s,_p_and_d": {"r²SCAN": "0.008 0.075 0.000", "LAK": "0.008 0.078 0.000", "HSE06": "0.008 0.073 0.000"}, "isotropic_coupling_MHz": {"r²SCAN": -66.4, "LAK": -68.3, "HSE06": -66.9}, "principal_values_MHz": {"r²SCAN": [-51.8, -52.2, -95.2], "LAK": [-54.4, -54.8, -95.7], "HSE06": [-52.3, -52.7, -95.7]}}, {"nucleus": "⁶⁷Zn of atom 30", "neighbours": "O at 1.90, 1.94 and 2.07 Å; nearest metal Zn at 2.76 Å", "from_the_defect_Å": 1.7, "in_the_perfect_film": "O at 1.92, 1.93, 1.95 and 2.08 Å; nearest metal Zn at 2.73 Å", "moved_from_there_Å": 0.24, "spin_in_s,_p_and_d": {"r²SCAN": "0.013 0.027 0.023", "LAK": "0.012 0.028 0.021", "HSE06": "0.017 0.030 0.020"}, "isotropic_coupling_MHz": {"r²SCAN": 56.3, "LAK": 49.4, "HSE06": 69.0}, "principal_values_MHz": {"r²SCAN": [46.2, 53.8, 68.9], "LAK": [38.8, 46.0, 63.2], "HSE06": [58.7, 65.3, 82.9]}}, {"nucleus": "⁶⁷Zn of atom 46", "neighbours": "O at 1.86, 1.90 and 2.01 Å; nearest metal Zn at 2.76 Å", "from_the_defect_Å": 1.89, "in_the_perfect_film": "O at 1.91, 1.93, 1.94 and 2.00 Å; nearest metal Zn at 3.01 Å", "moved_from_there_Å": 0.12, "spin_in_s,_p_and_d": {"r²SCAN": "0.006 0.025 0.031", "LAK": "0.005 0.026 0.030", "HSE06": "0.010 0.029 0.026"}, "isotropic_coupling_MHz": {"r²SCAN": 26.1, "LAK": 19.1, "HSE06": 36.5}, "principal_values_MHz": {"r²SCAN": [15.1, 26.7, 36.5], "LAK": [7.7, 19.1, 30.5], "HSE06": [25.8, 35.5, 48.3]}}, {"nucleus": "¹⁷O of atom 131", "neighbours_(and_how_many_O_each_metal_has)": "Ga at 1.84 Å (4 O), Zn at 1.86 Å (3 O), In at 2.14 Å (5 O)", "from_the_defect_Å": 2.74, "in_the_perfect_film": "Ga at 1.85 Å (4 O), Zn at 1.91 Å (4 O), In at 2.11 Å (5 O)", "moved_from_there_Å": 0.35, "spin_in_s,_p_and_d": {"r²SCAN": "0.003 0.049 0.000", "LAK": "0.004 0.050 0.000", "HSE06": "0.004 0.045 0.000"}, "isotropic_coupling_MHz": {"r²SCAN": -28.9, "LAK": -31.1, "HSE06": -28.3}, "principal_values_MHz": {"r²SCAN": [-19.1, -19.4, -48.3], "LAK": [-21.6, -21.7, -49.8], "HSE06": [-18.9, -19.4, -46.6]}}, {"nucleus": "¹¹⁵In of atom 7", "neighbours": "O at 2.07, 2.08, 2.10, 2.15 and 2.19 Å; nearest metal Ga at 2.86 Å", "from_the_defect_Å": 2.41, "in_the_perfect_film": "O at 2.09, 2.12, 2.16, 2.17, 2.24 and 2.24 Å; nearest metal Ga at 2.88 Å", "moved_from_there_Å": 0.18, "spin_in_s,_p_and_d": {"r²SCAN": "-0.002 -0.002 0.002", "LAK": "-0.002 -0.002 0.002", "HSE06": "-0.002 -0.001 0.002"}, "isotropic_coupling_MHz": {"r²SCAN": -49.4, "LAK": -63.4, "HSE06": -43.8}, "principal_values_MHz": {"r²SCAN": [-45.1, -51.3, -52.0], "LAK": [-58.7, -65.4, -66.2], "HSE06": [-37.8, -46.7, -47.0]}}], "ESR_pattern's_standard_deviation_mT": {"whole": {"r²SCAN": 8.5, "LAK": 8.0, "HSE06": 7.0}, "without_the_nucleus_that_adds_most": {"r²SCAN": 6.8, "LAK": 4.6, "HSE06": 5.3}}, "run_times": ["r²SCAN single point with spin, and hyperfine couplings, in VASP (155 atoms): 2,259 s on 16 vCPUs (AMD EPYC).", "LAK single point with spin, and hyperfine couplings, in VASP (155 atoms): 1,427 s on 16 vCPUs (Intel Xeon).", "HSE06 single point with spin, and hyperfine couplings, in VASP (155 atoms): 4,525 s on 32 vCPUs (AMD EPYC)."]}